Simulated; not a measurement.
{"formula": "KAcTe2", "space_group": "R-3m", "property": "effective masses", "method": {"name": "r²SCAN+rVV10 without spin–orbit coupling or phonons, as the bare bands' conductivity masses, averaged over each edge's carriers at 300 K", "program": "The DFT code and BoltzTraP2 26.3.1", "known_error": "In our tests against HSE06 with spin–orbit coupling, r²SCAN's mean masses were 8% off for the electrons of 12 semiconductors and 13% off for the holes of nine, which were mostly too light."}, "notes": ["A carrier's mass is the harmonic mean over directions.", "The distance to the next band is the least at one k-point, among the states within 0.1 eV of the edge.", "Spin–orbit coupling on its heavy atoms can change the masses markedly.", "Spin–orbit coupling splits a degenerate valence top, and can make the holes' density-of-states mass lighter.", "Coordinates of k are in the reciprocal axes of the conventional cell.", "The remaining notes are on the crystal's structure and ground state.", "The gap in r²SCAN+rVV10 is typically 20 to 30% too narrow, by our tests.", "With spin–orbit coupling a gap in r²SCAN+rVV10 is usually too narrow, so it needn't be nearer the real one than the gap without."], "structure": {"cell": {"a": 4.819, "c": 24.303}, "sites": [["K", "3a", 0, 0, 0], ["Ac", "3b", 0, 0, 0.5], ["Te", "6c", 0, 0, 0.2426]], "relaxed_in": "r²SCAN+rVV10", "starting_structure": "a calculated one from the Alexandria database"}, "values": {"electron_mass_mₑ": 0.49, "electron_masses_by_direction_mₑ": {"in the ab plane": 0.45, "along c": 0.6}, "electron_density_of_states_mass_mₑ": 1.3, "effective_density_of_conduction_states_at_300_K_per_cm3": 3.5e+19, "conduction_bottom_at": "zone-boundary point k = (0, 0.5, 1)", "distance_to_the_next_conduction_band_eV": 1.85, "hole_mass_mₑ": 1.0, "hole_masses_by_direction_mₑ": {"in the ab plane": 0.83, "along c": 2.0}, "hole_density_of_states_mass_mₑ": 1.6, "effective_density_of_valence_states_at_300_K_per_cm3": 5.2e+19, "valence_top_at": "Γ", "distance_to_the_next_valence_band_eV": 0.0}, "ground_state": {"method": "r²SCAN+rVV10", "program": "dft", "energy_above_hull_meV_per_atom": 0, "magnetic_order": "none"}, "notes_on_the_results": {"notes": ["Two bands meet at the valence top, to within 5 meV."]}, "run_times": {"this_property": ["r²SCAN+rVV10 single point with band energies (4 atoms, 64 k-points, bands at 48 k-points): 13 s on 4 vCPUs (AMD EPYC).", "r²SCAN+rVV10 single point with band energies, 5 runs (4 atoms, 64 k-points): from 9 s (bands at 247 k-points) to 13 s (bands at 259 k-points) on 16 vCPUs (AMD EPYC), summing to 52 s.", "BoltzTraP2, band interpolation and Boltzmann transport (4 atoms, 4 bands, 764 irreducible k-points): 32 s on 4 vCPUs (AMD EPYC).", "Together these used 17 vCPU-minutes."]}}